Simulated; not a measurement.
{"formula": "MgP2O6", "space_group": "C2/c", "property": "point defect", "of": {"defect": "C on O's site", "site": ["O", "8f", 0.0759, 0.1072, 0.1517]}, "method": {"name": "r²SCAN supercell at one k-point, searched from several starting structures in PBEsol, corrected for its size, and set against HSE06's band edges", "program": "VASP 6.6.1, with our DFT code for the band edges and the permittivity, and pydefect 0.10.1 for the correction", "known_error": "Twenty-four acceptors' levels were 0.26 eV from measured ones on average, and mostly too deep; formation energies were 0.5 eV off for Schottky and Frenkel pairs, nearly all in halides, and a like calculation of neutral oxygen vacancies was 0.8 eV off."}, "notes": ["Each charge's spin was chosen at a k-point that splits degenerate levels, and in PBEsol unless another came close there, so a higher one may be the true one. Only the nearest neighbours are listed, so longer bonds may be left out. HSE06 often makes so wide a gap too narrow, by a few tenths of an eV or, in the widest, by over 2 eV, so levels may lie further from one edge or both than is given, and one just inside the true gap may be missed. The edges' error also passes into the formation energies of charged states, and of those with a shallow or localised carrier.", "The remaining notes are on the crystal's structure and ground state.", "The gap in r²SCAN is typically 20 to 30% too narrow, by our tests."], "caution": "Some of these results are doubtful; see the notes after them.", "values": {"host_band_gap_eV": 7.74, "stable_charges": [2, 1, 0, -1, -2], "transition_levels": [{"charges": "+2/+1", "above_valence_band_eV": 1.53, "below_conduction_band_eV": 6.21}, {"charges": "+1/0", "above_valence_band_eV": 2.01, "below_conduction_band_eV": 5.73}, {"charges": "0/-1", "above_valence_band_eV": 4.03, "below_conduction_band_eV": 3.71}, {"charges": "-1/-2", "above_valence_band_eV": 5.71, "below_conduction_band_eV": 2.03}], "formation_energy_with_fermi_level_at_valence_band_top_eV": {"+2": 0.25, "+1": 1.78, "0": 3.79, "-1": 7.83, "-2": 13.54}, "formation_energy_with_fermi_level_in_mid_gap_eV": 3.79, "growth_for_these_energies": {"favours_the_defect": "most", "chemical_potentials_from_elements_at_0_K_eV": {"C": 0.0, "O": -3.23}, "in_equilibrium_with": ["elemental C", "elemental P", "solid Mg₂P₂O₇ from the Materials Project"]}, "unpaired_electrons": {"+2": 0, "+1": 1, "0": 2, "-1": 1, "-2": 0}, "capture_of_a_carrier": {"charge_before": -1, "captures": "hole", "zero_phonon_line_eV": 4.03, "relaxation_energy_eV": 1.27, "mean_phonon_energy_meV": 89, "huang_rhys_factor": 14.3, "classical_barrier_to_nonradiative_capture_eV": 1.5, "emission_peak_if_radiative_eV": 2.76, "emission_width_at_300_K_eV": 0.82}}, "structure": {"cell": {"a": 11.749, "b": 8.261, "c": 9.982, "beta": 119.04}, "sites": [["Mg", "4c", 0.25, 0.25, 0], ["Mg", "4e", 0, 0.5526, 0.25], ["P", "8f", 0.0088, 0.2383, 0.4768], ["P", "8f", 0.1972, 0.0096, 0.6967], ["O", "8f", 0.0289, 0.3809, 0.4033], ["O", "8f", 0.0493, 0.2588, 0.9185], ["O", "8f", 0.0759, 0.1072, 0.1517], ["O", "8f", 0.1444, 0.146, 0.5665], ["O", "8f", 0.2016, 0.4191, 0.8246], ["O", "8f", 0.2333, 0.0795, 0.8474]], "relaxed_in": "r²SCAN", "starting_structure": "a calculated one from the Materials Project"}, "ground_state": {"method": "r²SCAN", "program": "our DFT code", "energy_above_hull_meV_per_atom": 0, "magnetic_order": "none"}, "notes_on_the_results": {"notes": ["Charges from +2 to −2 were calculated, in a supercell of 108 atoms whose images lie 10.0 Å apart. There, at one mean-value k-point, away from Γ, VASP relaxed 20 defect structures with PBEsol, and then, with r²SCAN, the best at each charge that the defect held. A relaxation stops, often at its first step in the second functional, once it is predicted to gain under 4 meV more in the first or 8 meV in the second, and that gain is counted. One that runs out of steps may have up to 50 meV left. The size correction (after Kumagai and Oba) uses a static permittivity of 4.6 to 6.0 by axis. Of three sites it is on the one that is lowest at a charge of −2, by 2.49 and 3.39 eV in PBEsol. Its other charges were started only there, and on another site its levels may differ. Of the six sites that O has, only three were calculated.", "Aligned by the mean electrostatic potential, HSE06's valence-band top lies 0.87 eV below r²SCAN's, and its conduction-band bottom 0.35 eV above r²SCAN's, whose gap is 6.52 eV with the supercell's settings. Unless it is said below, a deep level stays put while those edges move, so its depth changes by that edge's shift.", "At a charge of −2, it has 2 P at 1.61 Å, where O had 2 P at 1.60 Å, and lies 0.3 Å off the site. At a charge of −1, with one unpaired electron and 71% of the atoms' spin on one C, it has 2 P at 1.67 Å, where O had 2 P at 1.60 Å, and lies 0.3 Å off the site. At a charge of 0, with two unpaired electrons and 74% of the atoms' spin on one C, it has 2 P at 1.74 Å, where O had 2 P at 1.60 Å. At a charge of +1, with one unpaired electron and 63% of the atoms' spin on one C, it has 1 O at 1.37 Å and 1 P at 1.78 Å, where O had 2 P at 1.60 Å (of which 1 P is now 1.80 Å away), and lies 0.4 Å off the site, and one P atom has moved 1.0 Å off its site. At a charge of +2, it has 1 O at 1.27 Å, where O had 2 P at 1.60 Å (of which 2 P are now 1.83 to 1.86 Å away), and lies 0.6 Å off the site, and one P atom has moved 1.1 Å off its site.", "At a charge of −1 the defect can capture a hole from the valence-band top, which frees 4.03 eV. The atoms then move, by 1.9 amu^½ Å in mass-weighted distance, and give 1.27 eV to phonons, so the emission peaks at 2.76 eV. Of that relaxation, 0.39 eV is the correction for the cell's size, mostly for the ions' polarisation beyond it. The motion and its forces are only those within the cell. By the forces that set off that motion, the phonons' mean energy is 89 meV, and so the Huang–Rhys factor is 14. That makes the band 0.79 eV wide at half its height in the cold, and 0.82 eV at 300 K. The two states' parabolas cross 1.5 eV up, which is the classical barrier to capture without light. Any error in HSE06's gap passes into these energies. Stiff modes rule the phonons' mean energy, so the Huang–Rhys factor is a lower bound. The hole is taken from its band's edge, though by this method it first traps itself in this crystal, by 1.04 eV, which would lower the zero-phonon line by as much. In our tests in GaN, this method's emission peaks were 0.15 to 0.9 eV too low.", "O₂ is taken as no richer than at 1000 K and 1 bar, and all else is at 0 K. With the Fermi level less than 0.97 eV below the conduction-band bottom its energy is below zero, so it would form until it had pushed the Fermi level back.", "Another form of this crystal is 2 meV per atom lower, so this one may be unstable to a distortion that this supercell can't hold."]}, "run_times": {"this_property": ["Our DFT code, r²SCAN single point (36 atoms, 30 k-points): 37 s on 4 vCPUs (AMD EPYC).", "Our DFT code, HSE06 single point with band energies (36 atoms, 16 k-points, bands at 1 k-point): 1.8 min on 16 vCPUs (AMD EPYC).", "Our DFT code, r²SCAN single point with band energies (36 atoms, 48 k-points, bands at 4 k-points): 10 s on 16 vCPUs (AMD EPYC).", "Our DFT code, r²SCAN DFPT Γ-point phonons, permittivity and Born charges with their ground state (36 atoms, 30 k-points, further k-points of its own for the field's response): 94 s on 16 vCPUs (AMD EPYC).", "pydefect, finite-size charge corrections, 19 runs: 2 to 3 s each on 4 vCPUs (AMD EPYC), summing to 49 s.", "Its runs, timed or not, include those on the perfect crystal, and any on an element, but not those behind its hull of competing phases."]}}